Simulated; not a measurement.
{"formula": "Rb3Al2H9", "space_group": "P6_3/mmc", "property": "band gap", "method": {"name": "HSE06, without phonons or spin–orbit coupling, but for the values that name the coupling", "program": "dft", "known_error": "In our tests on crystals other than halides to which it gave 4 to 6 eV, HSE06 missed 14 measured band gaps by 0.4 eV on average, nearly always too narrow, and 28 edges of absorption by as much, either way."}, "notes": ["HSE06's band edges were sought on its k-mesh, at points where the ground state's bands lie at or near their edges, and where its own levels pointed to a narrower gap. So a place that symmetry doesn't fix is usually taken from those bands, and is only rough.", "Coordinates of k are in the reciprocal axes of the conventional cell."], "structure": {"cell": {"a": 5.937, "c": 14.445}, "sites": [["Rb", "2b", 0, 0, 0.25], ["Rb", "4f", "1/3", "2/3", 0.0797], ["Al", "4f", "1/3", "2/3", 0.6606], ["H", "6h", 0.5376, 0.0752, 0.25], ["H", "12k", 0.1907, 0.3814, 0.6039]], "relaxed_in": "r²SCAN", "starting_structure": "a calculated one from the Alexandria database"}, "values": {"band_gap_eV": 4.19, "gap_type": "indirect", "valence_top_at": "M", "conduction_bottom_at": "near k = (0, 0, 0.33)", "least_direct_gap_eV": 4.42, "least_direct_gap_at": "near k = (0, 0, 0.33)", "band_gap_with_spin_orbit_eV": 4.19}, "ground_state": {"method": "r²SCAN", "program": "dft", "energy_above_hull_meV_per_atom": 0, "band_gap_eV": 3.65, "magnetic_order": "none"}, "notes_on_the_results": {"notes": ["Spin–orbit coupling doesn't change the gap in r²SCAN on this structure, and so is taken not to change HSE06's."]}, "run_times": {"this_property": ["HSE06 single point with band energies (28 atoms, 32 k-points, bands at 3 k-points): 25 s on 16 vCPUs (AMD EPYC).", "r²SCAN+SOC single point with band energies (28 atoms, 32 k-points, with a search for the band edges over many further k-points): 7 s on 16 vCPUs (AMD EPYC).", "Together these used 8.5 vCPU-minutes.", "Of these, the runs added for a study of the band edges with spin–orbit coupling (methods run: r²SCAN+SOC) used 1.9 vCPU-minutes.", "A calculation may also rest on runs that weren't added for it."]}}